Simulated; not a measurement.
{"formula": "Cs2TlCoF6", "space_group": "Immm", "property": "relaxed structure and formation energy", "method": {"name": "r²SCAN+U (U = 2.3 eV on Co)", "program": "our DFT code", "known_error": "On oxides and halides with a U in our tests, it missed measured formation enthalpies by 0.03 eV per atom and volumes by 1% on average. Its competing phases and elements may have used any of our builds. Put on one zero, their energies agreed within 0.13 meV per atom in nine of ten, but about one magnetic run in fifty ended in another state."}, "notes": ["A learned potential took the relaxation's first steps, and DFT finished it. No distortion of lower symmetry was looked for, except any that an order of spins or orbitals brings, so the crystal may be unstable against one.", "The values with spin–orbit coupling rest on a further run, with no atom moved and the spins started along c. All the others leave it out. In our tests on six compounds, our DFT code and VASP differed by 0.01 eV per atom on average in the coupling's effect on the formation energy.", "The hull is built from a list of measured and predicted phases of these elements, in the same method. Most of those were relaxed by a learned potential and then loosely by DFT, which in a few left the potential's cell as it was.", "The energies of the metals with a U, and of O₂, F₂ and Cl₂, each have a shift that is fitted to measured formation enthalpies.", "In our tests on fluorides of Cr and Co, the method favoured the metal's higher valence by about 0.2 eV per metal atom, which bears on the energy above the hull.", "A label such as F1 counts that element's sites, in the structure's order.", "The formation energy is relative to bcc Cs, hcp Tl, Co's fitted energy and F₂'s fitted energy.", "Our list of phases has no other structure of this formula, so none was compared.", "Its gap is called direct or indirect in the zone of the magnetic cell, which is twice as large as the crystal's primitive cell and folds its bands.", "In our tests on five chlorides and bromides, the gap in r²SCAN with a U was up to 1.5 eV too narrow. We have tested no fluoride, whose gap may be several eV too narrow.", "r²SCAN+U can choose the wrong magnetic order, or give one to a crystal that really has none.", "With a U, an order of the d orbitals can distort a crystal far more than it really does."], "caution": "Some of these results are doubtful; see the notes after them.", "values": {"formation_energy_eV_per_atom": -2.534, "energy_above_hull_meV_per_atom": 21, "band_gap_eV": 1.52, "gap_is_direct": false, "least_direct_gap_eV": 1.56, "density_g_per_cm3": 5.55, "volume_Å3_per_atom": 19.24, "magnetic_order": "antiferromagnetic", "kind_of_order_is_decided_in_this_method": true, "net_moment_μB_per_formula_unit": 0.0, "formation_energy_with_spin_orbit_eV_per_atom": -2.515, "band_gap_with_spin_orbit_eV": 1.5, "dimensions_of_bonding": 3, "is_polar": false, "nearest_neighbours_Å": {"Co–F": 1.92, "Tl–F": 2.65, "Cs–F": 3.24}, "neighbours": {"Cs": "12 F at 3.24 to 3.28 Å [distorted CsF₁₂ cuboctahedron]", "Tl": "6 F (2 at 2.65 and 4 at 2.66 Å) [TlF₆ octahedron]", "Co": "6 F (4 at 1.92 and 2 at 1.95 Å) [CoF₆ octahedron]", "F1": "1 Co at 1.95 Å, 1 Tl at 2.65 Å (Co–F–Tl 180°) and 4 Cs (2 at 3.24 and 2 at 3.26 Å)", "F2": "1 Co at 1.92 Å, 1 Tl at 2.66 Å (Co–F–Tl 179°) and 4 Cs (2 at 3.25 and 2 at 3.28 Å)"}, "shortest_distances_of_other_pairs_Å": {"Cs–Co": 3.96, "Cs–Tl": 3.96}, "lowest_mixture_of_other_formulas": [{"formula": "CsCoF3", "space_group": "R-3m", "share_of_atoms": 0.5, "formation_energy_eV_per_atom": -2.651, "structure_is_from": "the Materials Project"}, {"formula": "CsTlF3", "space_group": "R-3", "share_of_atoms": 0.5, "formation_energy_eV_per_atom": -2.459, "structure_is_from": "OQMD"}], "energy_above_that_mixture_meV_per_atom": 21}, "structure": {"cell": {"a": 6.451, "b": 6.485, "c": 9.201}, "sites": [["Cs", "4i", 0, 0, 0.2504], ["Tl", "2b", 0, 0.5, 0.5], ["Co", "2d", 0.5, 0, 0.5], ["F", "4j", 0.5, 0, 0.2877], ["F", "8n", 0.2066, 0.2878, 0]], "relaxed_in": "r²SCAN+U (U = 2.3 eV on Co)", "before_relaxation": {"source": "a calculated one from the Materials Project", "space_group": "Fm-3m", "cell": {"a": 9.183}, "sites": [["Cs", "8c", 0.25, 0.25, 0.25], ["Tl", "4a", 0, 0, 0], ["Co", "4b", 0.5, 0.5, 0.5], ["F", "24e", 0.2939, 0, 0]]}}, "notes_on_the_results": {"notes": ["The crystal's structure is within 0.1 Å of space group Fm-3m.", "The crystal's relaxation began in space group Fm-3m with 10 atoms in the primitive cell, and didn't keep that symmetry.", "Through its 6 F, Tl shares corners with 6 Co. Through its 6 F, Co shares corners with 6 Tl. That count leaves out Cs.", "Occupations of the d shells' natural orbitals, out of 1 for each spin, with U = 2.3 eV on Co: Co, majority 1.00 × 3, 0.99 × 2 and minority 1.00, 0.30, 0.26, 0.10, 0.09.", "The electrons with a U may settle in several states, and this is the lowest that a search found in this cell. The orbitals with a U have less symmetry than the starting structure, and the atoms were free to follow."]}, "run_times": {"relaxation_and_ground_state": ["The learned potential PET-OMat, first guess at the structure, which DFT may not use (10 atoms): 9 s on 4 vCPUs (AMD EPYC).", "Our DFT code, r²SCAN+U single point, 2 runs (10 atoms, 4×4×4 k-mesh, spin-polarised): 19 to 22 s each on 4 vCPUs (Intel Xeon).", "Our DFT code, r²SCAN+U search for the lowest filling of the orbitals, 3 runs (spin-polarised, light settings): from 35 s (20 atoms, 9 k-points) to 3.8 min (10 atoms, 16 k-points) on 4 vCPUs (Intel Xeon), summing to 6.5 min.", "Our DFT code, r²SCAN+U single point, 17 runs: from 7 s (10 atoms, 4×4×4 k-mesh, light settings) to 33 s (20 atoms, 64 k-points, spin-polarised, light settings) on 4 vCPUs (Intel Xeon), summing to 5.4 min.", "Our DFT code, r²SCAN+U single point, 2 runs (20 atoms, 108 k-points, spin-polarised, light settings): 9 to 31 s each on 16 vCPUs.", "Our DFT code, r²SCAN+U relaxation, 3 runs (10 atoms): from 18 s (4×4×4 k-mesh, 4 steps) to 34 s (48 k-points, spin-polarised, 4 steps) on 4 vCPUs (Intel Xeon), summing to 84 s.", "Our DFT code, r²SCAN+U relaxation, 4 runs (spin-polarised): from 10 s (10 atoms, 192 k-points, 2 steps) to 34 s (20 atoms, 25 k-points, 5 steps) on 16 vCPUs (Intel Xeon), summing to 84 s.", "Our DFT code, r²SCAN+U single point with band energies, 3 runs (20 atoms, spin-polarised): from 10 s (18 k-points, bands at 11 k-points) to 35 s (108 k-points, bands at 64 k-points) on 16 vCPUs (Intel Xeon), summing to 75 s.", "Our DFT code, r²SCAN+U+SOC single point with band energies (20 atoms, 18 k-points, bands at 11 k-points): 44 s on 16 vCPUs (Intel Xeon).", "Together these used 2.0 vCPU-hours."]}}